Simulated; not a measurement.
{"formula": "AuRhS2", "space_group": "C2/c", "property": "effective masses", "method": {"name": "r²SCAN without spin–orbit coupling or phonons, as the bare bands' conductivity masses, averaged over each edge's carriers at 300 K", "program": "The DFT code and BoltzTraP2 26.3.1", "known_error": "We have no test on the edges of a gap that may lie between d levels, whose masses depend strongly on the functional."}, "notes": ["A carrier's mass is the harmonic mean over directions.", "The distance to the next band is the least at one k-point, among the states within 0.1 eV of the edge.", "Spin–orbit coupling on its heavy atoms can change the masses markedly.", "Coordinates of k are in the reciprocal axes of the conventional cell."], "caution": "Some of these results are doubtful; see the notes after them.", "structure": {"cell": {"a": 14.077, "b": 3.55, "c": 6.176, "beta": 106.69}, "sites": [["Au", "4a", 0, 0, 0], ["Rh", "4c", 0.25, 0.25, 0], ["S", "8f", 0.1614, 0.237, 0.6109]], "relaxed_in": "r²SCAN", "starting_structure": "a calculated one from the Alexandria database"}, "values": {"electron_mass_mₑ": 0.34, "electron_masses_by_direction_mₑ": {"at 11° from [101]": 0.26, "at 20° from c": 0.29, "along b": 0.6}, "electron_density_of_states_mass_mₑ": 0.56, "effective_density_of_conduction_states_at_300_K_per_cm3": 1e+19, "conduction_bottom_at": "near k = (0.16, 0.01, −0.36)", "distance_to_the_next_conduction_band_eV": 0.89, "hole_mass_mₑ": 0.55, "hole_masses_by_direction_mₑ": {"along c": 0.2, "along b": 2.7, "normal to the bc plane": 8.2}, "hole_density_of_states_mass_mₑ": 2.2, "effective_density_of_valence_states_at_300_K_per_cm3": 8.4e+19, "valence_top_at": "near k = (0, 0.45, 0)", "distance_to_the_next_valence_band_eV": 0.53}, "ground_state": {"method": "r²SCAN", "program": "dft", "energy_above_hull_meV_per_atom": 70, "magnetic_order": "none"}, "notes_on_the_results": {"notes": ["The gap of these bands, 0.42 eV, is well under HSE06's with spin–orbit coupling, 1.00, but HSE06 can overstate the gaps of such compounds, so either may be the nearer.", "The remaining notes are on the crystal's structure and ground state.", "The crystal lies 70 meV per atom above another structure of this formula, one from OQMD in space group R-3m.", "In r²SCAN, a gap as narrow as this crystal's is often half the real one, or less."]}, "run_times": {"this_property": ["r²SCAN single point with band energies, 2 runs (8 atoms, 160 k-points): 7 s (bands at 1 k-point) and 11 s (bands at 112 k-points) on 4 vCPUs (AMD EPYC).", "r²SCAN single point with band energies, 4 runs (8 atoms, 160 k-points): from 6 s (bands at 251 k-points) to 10 s (bands at 320 k-points) on 16 vCPUs (AMD EPYC), summing to 32 s.", "BoltzTraP2, band interpolation and Boltzmann transport (8 atoms, 4 bands, 603 irreducible k-points): 6 s on 4 vCPUs (AMD EPYC).", "Together these used 10 vCPU-minutes."]}}